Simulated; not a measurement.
{"formula": "SrPt2AlSi", "space_group": "I-4m2", "property": "relaxed structure and formation energy", "method": {"name": "r²SCAN", "program": "our DFT code", "known_error": "On alloys and other crystals with few anions or none in our tests, it missed measured formation enthalpies by 0.05 eV per atom and volumes by 1.5% on average. Its competing phases and elements may have used any of our builds. Put on one zero, their energies agreed within 0.13 meV per atom in nine of ten, but about one magnetic run in fifty ended in another state."}, "notes": ["A learned potential took the relaxation's first steps, and DFT finished it. No distortion of lower symmetry was looked for, except any that an order of spins or orbitals brings, so the crystal may be unstable against one.", "The values with spin–orbit coupling rest on a further run, with no atom moved. All the others leave it out. In our tests on six compounds, our DFT code and VASP differed by 0.01 eV per atom on average in the coupling's effect on the formation energy.", "The hull is built from a list of measured and predicted phases of these elements, in the same method. Most of those were relaxed by a learned potential and then loosely by DFT, which in a few left the potential's cell as it was.", "In our tests the cohesive energies of 22 transition metals missed by 0.4 eV per atom on average, and a compound carries its elements' errors in proportion.", "The states at the Fermi level are averaged over about 0.1 eV.", "The formation energy is relative to fcc Sr (ferromagnetic in r²SCAN, unlike the real metal; the moments lower that metal by about 8 meV per Sr atom), fcc Pt, fcc Al and diamond Si.", "Our list of phases has no other structure of this formula, so none was compared."], "values": {"formation_energy_eV_per_atom": -0.99, "energy_above_hull_meV_per_atom": 111, "cohesive_energy_eV_per_atom": 5.27, "band_gap_eV": 0.0, "states_at_fermi_level_per_eV_per_atom": 0.45, "unenhanced_sommerfeld_coefficient_mJ_per_K2_per_mol_of_atoms": 1.05, "density_g_per_cm3": 9.16, "volume_Å3_per_atom": 19.32, "magnetic_order": "none", "formation_energy_with_spin_orbit_eV_per_atom": -0.971, "band_gap_with_spin_orbit_eV": 0.0, "states_at_fermi_level_with_spin_orbit_per_eV_per_atom": 0.46, "dimensions_of_bonding": 3, "is_polar": false, "nearest_neighbours_Å": {"Pt–Al": 2.47, "Pt–Si": 2.47, "Sr–Pt": 3.31}, "neighbours": {"Sr": "8 Pt at 3.31 Å, 4 Al at 3.43 Å and 4 Si at 3.43 Å", "Pt": "2 Al at 2.47 Å, 2 Si at 2.47 Å, 1 Pt at 2.84 Å and 4 Sr at 3.31 Å", "Al": "4 Pt at 2.47 Å, 4 Si at 2.99 Å and 4 Sr at 3.43 Å", "Si": "4 Pt at 2.47 Å, 4 Al at 2.99 Å and 4 Sr at 3.43 Å"}, "lowest_mixture_of_other_formulas": [{"formula": "SrPtSi", "space_group": "P2_13", "share_of_atoms": 0.6, "formation_energy_eV_per_atom": -1.095, "structure_is_from": "the Materials Project"}, {"formula": "PtAl", "space_group": "P2_13", "share_of_atoms": 0.4, "formation_energy_eV_per_atom": -1.11, "structure_is_from": "the Materials Project"}], "energy_above_that_mixture_meV_per_atom": 111}, "structure": {"cell": {"a": 4.234, "c": 10.773}, "sites": [["Sr", "2a", 0, 0, 0], ["Pt", "4e", 0, 0, 0.3684], ["Al", "2c", 0, 0.5, 0.25], ["Si", "2d", 0, 0.5, 0.75]], "relaxed_in": "r²SCAN", "before_relaxation": {"source": "a calculated one from the Alexandria database", "space_group": "I-4m2", "cell": {"a": 4.275, "c": 10.777}, "sites": [["Sr", "2a", 0, 0, 0], ["Pt", "4e", 0, 0, 0.3677], ["Al", "2c", 0, 0.5, 0.25], ["Si", "2d", 0, 0.5, 0.75]]}}, "notes_on_the_results": {"notes": ["No lower state came from starting with parallel or opposed spins."]}, "run_times": {"relaxation_and_ground_state": ["The learned potential PET-MAD, first guess at the structure, which DFT may not use (5 atoms): 9 s on 4 vCPUs (AMD EPYC).", "Our DFT code, r²SCAN single point, 12 runs: from 10 s (5 atoms, 400 k-points, light settings) to 31 s (10 atoms, 200 k-points, spin-polarised, light settings) on 4 vCPUs (Intel Xeon), summing to 3.9 min.", "Our DFT code, r²SCAN relaxation, 2 runs (5 atoms): 21 s (400 k-points, 5 steps) and 28 s (864 k-points, 4 steps) on 4 vCPUs (Intel Xeon).", "Our DFT code, r²SCAN single point with band energies (5 atoms, 512 k-points, bands at 187 k-points): 34 s on 4 vCPUs (Intel Xeon).", "Our DFT code, r²SCAN single point with density of states (5 atoms, 243 k-points, 1,944-point k-mesh for the density of states): 24 s on 4 vCPUs (Intel Xeon).", "Our DFT code, r²SCAN+SOC single point with density of states (5 atoms, 243 k-points, 1,944-point k-mesh for the density of states): 17 s on 16 vCPUs (Intel Xeon).", "Together these used 28 vCPU-minutes."]}}